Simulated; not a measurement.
{"formula": "KMo2SbO8", "space_group": "P-1", "property": "Mössbauer parameters", "of": {"nucleus": "121Sb"}, "method": {"name": "r²SCAN", "program": "dft", "known_error": "In our tests its isomer shifts missed 16 measured ones by 0.5 mm/s on average, and its quadrupole couplings missed 83 measured ones of various elements, three of them Sb's, by 10% in the median."}, "notes": ["The parameters are for atoms at rest. Velocities are for the γ ray of 37.13 keV. The coupling is eQVzz, for the ground level's tabulated quadrupole moment Q of −543 mb (Stone, IAEA, INDC(NDS)-0833, 2021).", "The isomer shift is against InSb, from the density at the nucleus by a straight line that is fitted to the measured shifts of 16 sites. In our tests that line put InSb itself at +0.47 mm/s, and not at zero. How well it ranks similar crystals hasn't been tested.", "Spin–orbit coupling is left out, which can move the gradients at and beside Sb. In our tests it moved some heavy elements' by next to nothing, and Bi's in Bi₂Se₃ by over half.", "The remaining notes are on the crystal's structure and ground state.", "The gap in r²SCAN is typically 20 to 30% too narrow, by our tests."], "structure": {"cell": {"a": 4.989, "b": 7.675, "c": 10.357, "alpha": 91.66, "beta": 100.3, "gamma": 106.81}, "sites": [["K", "2i", 0.0694, 0.4634, 0.1927], ["Mo", "2i", 0.1467, 0.2558, 0.5729], ["Mo", "2i", 0.2894, 0.1366, 0.9642], ["Sb", "2i", 0.4372, 0.0218, 0.3015], ["O", "2i", 0.0066, 0.3043, 0.4187], ["O", "2i", 0.1223, 0.0197, 0.1135], ["O", "2i", 0.1335, 0.7957, 0.3255], ["O", "2i", 0.2316, 0.3447, 0.9754], ["O", "2i", 0.3055, 0.0748, 0.5411], ["O", "2i", 0.3703, 0.8348, 0.9368], ["O", "2i", 0.3864, 0.1313, 0.7971], ["O", "2i", 0.3985, 0.4517, 0.6475]], "relaxed_in": "r²SCAN", "starting_structure": "a calculated one from the Materials Project"}, "values": {"sites": {"Sb": {"isomer_shift_mm_per_s": -5.52, "quadrupole_coupling_mm_per_s": 13.86, "Vzz_1e21_V_per_m2": -31.6, "asymmetry": 0.19, "Vzz_axis": "at 45° to its shortest bond (to O)"}}}, "ground_state": {"method": "r²SCAN", "program": "dft", "energy_above_hull_meV_per_atom": 0, "magnetic_order": "none"}, "notes_on_the_results": {"notes": ["By Löwdin's projections, Sb's valence shell holds 1.72 s and 1.75 p electrons, of which the p orbital along the axis of Vzz holds 0.75 electrons, and the two across it 0.50 each on average. These counts move charge from anions to cations, so they compare only between sites with like neighbours, and to about 0.03 electron. In our tests such counts followed large changes of a gradient, but not always those of about 10%. In a few test crystals an s electron was worth about −19 mm/s of shift, and a p electron +1."]}, "run_times": {"this_property": ["r²SCAN single point with electric field gradients (24 atoms, 112 k-points): 17 s on 16 vCPUs (AMD EPYC).", "r²SCAN single point (24 atoms, 112 k-points): 24 s on 16 vCPUs (AMD EPYC).", "Together these used 11 vCPU-minutes."]}}